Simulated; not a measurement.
{"formula": "C3H4KN7O", "space_group": "P2_1", "property": "lattice thermal conductivity", "of": {"temperature_K": 600}, "method": {"name": "the phonons' Boltzmann equation with three-phonon, four-phonon and isotope scattering, and wave-like tunnelling between branches, on forces from r²SCAN+rVV10", "program": "The DFT code, phono3py 4.13 and FourPhonon 1.3, with our own scripts for the force constants", "known_error": "In our tests near 300 K, some in PBEsol, crystals that were too anharmonic for this method or had imaginary modes came out at 0.3 to 4 times the measured value."}, "notes": ["An element's sites are numbered in the order in which the structure lists them.", "Wavevectors q are in the reciprocal axes of the conventional cell.", "The remaining notes are on the crystal's structure and ground state.", "The gap in r²SCAN+rVV10 is typically 20 to 30% too narrow, by our tests."], "caution": "Some of these results are doubtful; see the notes after them.", "values": {"conductivity_W_per_m_K": null}, "structure": {"cell": {"a": 3.61, "b": 12.369, "c": 7.589, "beta": 94.21}, "sites": [["K", "2a", 0.0134, 0, 0.165], ["C", "2a", 0.2068, 0.7942, 0.8429], ["C", "2a", 0.3597, 0.142, 0.8106], ["C", "2a", 0.3934, 0.7506, 0.0027], ["O", "2a", 0.4762, 0.5459, 0.5735], ["N", "2a", 0.038, 0.3092, 0.4167], ["N", "2a", 0.0788, 0.4017, 0.3354], ["N", "2a", 0.0725, 0.895, 0.8292], ["N", "2a", 0.1398, 0.739, 0.6923], ["N", "2a", 0.3669, 0.2399, 0.738], ["N", "2a", 0.4906, 0.6449, 0.024], ["N", "2a", 0.4778, 0.8116, 0.1445], ["H", "2a", 0.2544, 0.2661, 0.6133], ["H", "2a", 0.2491, 0.0714, 0.7418], ["H", "2a", 0.3308, 0.5062, 0.4805], ["H", "2a", 0.3495, 0.6145, 0.5917]], "relaxed_in": "r²SCAN+rVV10", "starting_structure": "a measured one from the Crystallography Open Database"}, "ground_state": {"method": "r²SCAN+rVV10", "program": "dft", "energy_above_hull_meV_per_atom": 187, "magnetic_order": "none"}, "notes_on_the_results": {"notes": ["The conductivity isn't settled, since the calculation gives its phonons a mean width of 33.5% of their frequencies, counting none as over 100%, which is too wide for the method, whose limit is 8%. That width may be the method's error, since the crystal has stiff bonds, with phonons up to 3506 cm⁻¹, and where such bonds swing, as in a molecular ion, this method can overstate four-phonon scattering. Without four-phonon scattering, whose calculated rates are unsure once they are so high, the mean width would be 4.4%. The fitted force constants give no imaginary phonon.", "Much of the heat would pass by tunnelling between modes, which this method overestimates in a crystal of weakly bound layers, chains or molecules. The solution itself came to 1.42 W/(m K), as a mean over directions. That and the figures below may be far off, and count as no values. In our tests, crystals that were too anharmonic mostly came out at 0.4 to 0.9 times their measured conductivities, but CuI at 4 times. The force constants were fitted to the forces in 142 randomly displaced supercells, with Born charges found by perturbation theory with r²SCAN.", "By direction, the solution came to 0.75 W/(m K) along a, 1.80 along b and 1.61 along c, and its principal values are 0.47, 1.80 and 1.98. The lowest lies 25° from a. The lowest isn't settled, since much of it is tunnelling between modes, which this method overestimates across weakly bound layers or chains.", "The heat capacity is 2.68 MJ/(m³ K). In displacements as large as classical thermal motion's, the cubic forces are 15% of the harmonic ones. The strongest bonds set that figure, which says little of a loosely held atom. Over all the modes, most of which carry little heat, the phonons' widths are on average 33.5% of their frequencies, and would be 4.4% without four-phonon scattering. Four-phonon collisions make 55% of the scattering of those that carry the heat.", "Half of the heat is carried by phonons below 45 cm⁻¹, and nine tenths below 234, in a spectrum that reaches 3506 and whose widest gap runs from 1634 to 2792. Half is carried by free paths of over 1.5 nm, in modes that hold 0.79% of the heat capacity. Half is carried by phonons that are faster than 2.0 km/s, and half by those that live longer than 0.71 ps. These medians follow whichever modes still carry the heat, so more scattering can raise them.", "By frequency, in steps of 50 cm⁻¹ from zero, the shares of the heat are 53, 27, 4, 3, 3, 0, 0, 1 and 6%, with 3% above 450. By branch, counted from the lowest at each wavevector, the first 6 carry 21, 22, 26, 5, 2 and 2%, and the other 90 together 22%.", "These are the 8 modes with the largest shares of the heat on this mesh of 165 wavevectors, each with its number of equivalent wavevectors, its frequency, speed and lifetime, and their joint share: branch 3 at q = (1/11, 0, 0), ×2, 31 cm⁻¹, 6.1 km/s, 2.7 ps, 15.0%; branch 2 at q = (1/11, 0, 0), ×2, 25 cm⁻¹, 2.9 km/s, 3.1 ps, 3.9%; branch 3 at q = (1/11, 0, −1/5), ×2, 41 cm⁻¹, 4.4 km/s, 1.1 ps, 2.9%; branch 2 at q = (1/11, 0, −1/5), ×2, 33 cm⁻¹, 3.1 km/s, 1.8 ps, 2.5%; branch 1 at q = (0, 0, 1/5), ×2, 17 cm⁻¹, 2.4 km/s, 2.2 ps, 2.0%; branch 2 at q = (0, 0, 1/5), ×2, 23 cm⁻¹, 2.4 km/s, 1.9 ps, 1.7%; branch 1 at q = (1/11, 0, 0), ×2, 17 cm⁻¹, 2.2 km/s, 2.2 ps, 1.6%; branch 2 at q = (3/11, 0, −2/5), ×2, 52 cm⁻¹, 4.2 km/s, 0.76 ps, 1.3%. The modes nearest Γ also stand for the longer waves that the mesh misses, so their shares, and those of the lowest frequencies, depend on the mesh. The four-phonon rates are sampled at random, so the lifetime and share of a mode that is scattered mostly that way can be far off.", "It would be 27% higher without four-phonon scattering, the same with one isotope of each element, and the same by relaxation times, which treat every collision as resisting the flow. Tunnelling between modes gives 88% of it, or 1.2 W/(m K), which is left out of the shares of the heat above. In grains of 100 nm, whose walls scatter every phonon, it is 1.41 W/(m K), or 99% as much. That includes 1.2 W/(m K) of tunnelling, which was calculated again with the walls' scattering added to the modes' widths. Of the heat in those grains, tunnelling aside, half is carried below 49 cm⁻¹ and nine tenths below 394, and the lowest three branches carry 68%. Tunnelling isn't calculated again for the mean values without four-phonon scattering and with one isotope of each element, but is held at 1.2 W/(m K).", "By the fitted force constants, the lowest optical mode at Γ is 54 cm⁻¹, moving the atoms mostly along a, with 66% of its kinetic energy on N (14% on N2 and 13% on N3), 14% on C and 12% on K; and the lowest mode of the waves that double the cell, at q = (0, 1/2, 0), is 24 cm⁻¹, moving the atoms mostly along a, with 50% of its kinetic energy on N, 22% on K and 16% on C. Under 40 cm⁻¹ the fit can be off by tens of cm⁻¹, and can hide a weak instability. A mode can be low because its atoms are heavy, so these shares needn't show which atom is held most loosely.", "At 600 K its phonons are strongly damped. Heat then also shifts their frequencies, which is left out, and can change the value by a third or more. The widths and the four-phonon share may be too high, and the conductivity too low, since the crystal has stiff bonds, with phonons up to 3506 cm⁻¹, and where such bonds swing, as in a molecular ion, this method can overstate four-phonon scattering. Hydrogen's zero-point motion is large, and its effect on the force constants is left out. In our test, r²SCAN gave LiH 1.5 times its measured conductivity, and NaH 3 times a pressed pellet's.", "In its harmonic spectrum, by frozen waves, a mode at Γ or on the zone's boundary is too soft, beside the calculation's noise, to be sure of its frequency or that it's real."]}, "run_times": {"this_property": ["Drawing of randomly displaced supercells: 8 s on 4 vCPUs (AMD EPYC).", "r²SCAN+rVV10 single point, 146 runs: from 6 s (128 atoms, 2 k-points) to 19 s (160 atoms, 6 k-points) on 16 vCPUs, summing to 22 min.", "r²SCAN DFPT permittivity and Born charges with their ground state (32 atoms, 30 k-points, further k-points of its own for the field's response): 17 s on 16 vCPUs (AMD EPYC).", "phono3py and FourPhonon, phonon Boltzmann transport with three-phonon scattering and randomly sampled four-phonon processes, after a fit of force constants to given forces (32 atoms, 165 three-phonon q-points): 27 min on 32 vCPUs (AMD EPYC).", "Together these used 20 vCPU-hours."]}}